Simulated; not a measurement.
{"material": "C2/m CuAl(001) on P6₃/mmc Ti(0001)", "family": "joints between two conductors", "design": {"substrate": "Ti", "film": "CuAl", "fit": 1}, "method": "One abrupt interface between two stoichiometric slabs in vacuum, at 0 K, with the film strained to the substrate. Indices are on the axes of each space group's standard setting. Each crystal was relaxed beforehand in r²SCAN+rVV10 in VASP. The learned potential PET-MAD ranked its faces and endings, and with D3 chose the arrangement, and but for magnetic metals and some other magnets set the film's thinning and inner displacements and each slab's far face, which DFT holds as they are. r²SCAN+rVV10 in our DFT code (PAW, 480 eV, dipole correction) relaxed up to 6 Å on each side of the interface, and the same atoms of each slab alone, for up to three pairs of endings. The values are those of the pair with the highest work of separation less the cost of its two cuts, which is the potential's less what the bare slabs gain in DFT.", "check_against_measurements": {"summary": "The works were compared with published values for 30 pairs. The 6 pairs of solid elements, whose values rest on estimated surface energies, were 0.27 J/m² off (root mean square), but the 24 of a metal on a carbide, nitride or boride, mostly measured as liquid drops and then raised by 28% (the median by which the solid metals' calculated surface energies exceed their liquids' measured surface tensions), were 1.3 J/m² too high on average, and their differences hardly beat predicting none (1.15 against 1.26 J/m²). The work functions of 41 faces, nearly all of elements, were 0.31 eV off, and 0.11 eV too low on average. Works between other compounds, and the distance, are unchecked. About a fifth of the library was added after this comparison: most of its magnets, ordered alloys and semimetals, every crystal of over 24 atoms, and those with Pr, Nd or a noble gas.", "properties": {"work of separation": {"bar": "missed, with an error in a change of 1.18 J/m², against a bar of 0.45 and 1.44 for predicting no change", "least_change_taken_as_resolved": "1.45 J/m²"}, "contact potential": {"bar": "missed, with an error in a change of 0.41 eV, against a bar of 0.30 and 0.82 for predicting no change", "least_change_taken_as_resolved": "0.45 eV"}}}, "warnings": ["Nothing tests how far the two crystals would react in time, or whether this interface could be grown. Other faces, endings or oxygen contents can give very different values."], "caution": "Some of these results are doubtful; see the notes after them.", "substrate": {"formula": "Ti", "space_group": "P6_3/mmc", "lattice_lengths_A": [2.93, 2.93, 4.638], "face": "(0001)", "cells_in_the_ending": 1, "outer_planes_before_relaxing": "Ti, Ti at 2.3 Å", "bare_work_function_eV": 4.68}, "film": {"formula": "CuAl", "space_group": "C2/m", "lattice_lengths_A": [11.932, 4.062, 6.834], "face": "(001)", "cells_in_the_ending": 1, "outer_planes_before_relaxing": "CuAl₂, Cu₂ at 1.3 Å, Al₂ at 2.7 Å", "on_the_relaxed_bare_face": "each element's outermost atom lies at a depth of 0.0 Å for Al and 0.0 Å for Cu", "note": "The lattice lengths are the unstrained crystal's, and the bare levels the strained film's.", "bare_work_function_eV": 3.98}, "fit": "5 cells of CuAl(001) on 16 of Ti(0001), with [150] along [11-20], in 119.0 Å² and 230 atoms; the film is strained by −0.1% and −1.8% in the plane and +1.0% along its normal", "values": {"work_of_separation_J_per_m2": 3.66, "shortest_distance_across_A": 2.55, "contact_potential_eV": -0.7}, "standard_errors": {"work_of_separation_J_per_m2": 0.02, "contact_potential_eV": 0.4, "shortest_distance_across_A": 0.07}, "definitions": {"work_of_separation_J_per_m2": "The energy to part the interface into two relaxed slabs, with the film still strained.", "shortest_distance_across_A": "The shortest distance between an atom of the substrate and one of the film.", "contact_potential_eV": "The film's work function less the substrate's, on the bare faces that join.", "standard_errors": "Rough allowances for tied endings, a field in a slab, charge in r²SCAN's bands or a semimetal's gap on the k-mesh. They aren't statistical, and leave out the method's own error."}, "search": ["the learned potential PET-MAD, with D3's dispersion, relaxed 32 placings of 3 pairs of endings, and has a work of separation of 4.08 J/m² for this one", "Ti ends, before relaxing and in one cell of its face, in Ti, Ti at 2.3 Å", "CuAl ends, before relaxing and in one cell of its face, in CuAl₂, Cu₂ at 1.3 Å, Al₂ at 2.7 Å"], "other_endings": ["in the same DFT with CuAl ending in Cu₂, Al₂ at 1.4 Å, Al at 1.7 Å, Cu₂ at 3.0 Å, which ranks 0.02 J/m² behind: contact potential −0.22 eV and work of separation 3.63 J/m², with a bare work function of 4.46 eV for CuAl and Cu–Ti nearest across (its joined cell's furthest atom, of Ti, moved 1.25 Å; less sure, for a rearranged joined cell)", "in the same DFT with CuAl ending in Cu₂, CuAl₂ at 1.3 Å, Cu₂ at 2.7 Å, which ranks 0.05 J/m² behind: contact potential +0.09 eV and work of separation 3.69 J/m², with a bare work function of 4.78 eV for CuAl and Cu–Ti nearest across (its joined cell's furthest atom, of Cu, moved 0.52 Å)", "another pair of endings ties with the first, in this ranking or in the potential's alone, so its values could have come first"], "bonding": "shortest distance across 2.55 Å (Cu–Ti, the film's atom first); contacts within 1.17 times their covalent radii and 0.7 Å of both atoms' shortest: Cu–Ti 21.9 per nm² at 2.55–3.40 Å, Al–Ti 32.8 per nm² at 2.64–3.23 Å", "structure": {"cell_A": [[11.72, 0.0, 0.0], [-5.86, 10.15, 0.0], [0.0, 0.0, 40.32]], "symbols": "Ti Ti Ti Ti Ti Ti Ti Ti Ti Ti Ti Ti Ti Ti Ti Ti Ti Ti Ti Ti Ti Ti Ti Ti Ti Ti Ti Ti Ti Ti Ti Ti Ti Ti Ti Ti Ti Ti Ti Ti Ti Ti Ti Ti Ti Ti Ti Ti Ti Ti Ti Ti Ti Ti Ti Ti Ti Ti Ti Ti Ti Ti Ti Ti Ti Ti Ti Ti Ti Ti Ti Ti Ti Ti Ti Ti Ti Ti Ti Ti Cu Cu Al Al Al Cu Cu Al Cu Al Cu Cu Al Al Al Cu Cu Al Cu Al Cu Cu Al Al Al Cu Cu Al Cu Al Cu Cu Al Al Al Cu Cu Al Cu Al Cu Cu Al Al Al Cu Cu Al Cu Al Cu Cu Al Al Al Cu Cu Al Cu Al Cu Cu Al Al Al Cu Cu Al Cu Al Cu Cu Al Al Al Cu Cu Al Cu Al Cu Cu Al Al Al Cu Cu Al Cu Al Cu Cu Al Al Al Cu Cu Al Cu Al Cu Cu Al Al Al Cu Cu Al Cu Al Cu Cu Al Al Al Cu Cu Al Cu Al Cu Cu Al Al Al Cu Cu Al Cu Al Cu Cu Al Al Al Cu Cu Al Cu Al Cu Cu Al Al Al Cu Cu Al Cu Al", "substrate_atoms": 80, "positions_from_the_learned_potential_A": [[1.46, 0.85, 6.86], [0.0, 1.69, 9.03], [1.46, 0.85, 11.39], [-0.06, 1.52, 13.64], [2.52, 1.0, 16.39], [-0.01, 3.38, 6.86], [-1.46, 4.23, 9.03], [-0.0, 3.38, 11.39], [-1.3, 4.23, 13.75], [0.31, 2.78, 15.84], [-1.47, 5.92, 6.86], [-2.93, 6.77, 9.03], [-1.46, 5.92, 11.39], [-2.88, 6.88, 13.73], [-1.68, 5.9, 16.02], [-2.94, 8.46, 6.86], [-4.39, 9.3, 9.03], [-2.93, 8.46, 11.39], [-4.6, 9.28, 13.73], [-3.3, 8.61, 15.96], [4.39, 0.85, 6.86], [2.93, 1.69, 9.03], [4.39, 0.85, 11.39], [2.85, 1.56, 13.67], [5.4, 1.09, 16.33], [2.92, 3.38, 6.86], [1.46, 4.23, 9.03], [2.93, 3.38, 11.39], [1.55, 4.18, 13.67], [3.32, 3.21, 15.65], [1.46, 5.92, 6.86], [0.0, 6.77, 9.03], [1.46, 5.92, 11.39], [0.03, 6.74, 13.79], [1.1, 5.35, 16.13], [-0.01, 8.46, 6.86], [-1.46, 9.3, 9.03], [-0.0, 8.46, 11.39], [-1.61, 9.39, 13.65], [-0.5, 8.56, 15.82], [7.32, 0.85, 6.86], [5.86, 1.69, 9.03], [7.32, 0.85, 11.39], [5.93, 1.68, 13.72], [8.38, 0.43, 15.85], [5.85, 3.38, 6.86], [4.39, 4.23, 9.03], [5.86, 3.38, 11.39], [4.6, 4.13, 13.53], [6.38, 3.52, 16.05], [4.39, 5.92, 6.86], [2.93, 6.77, 9.03], [4.39, 5.92, 11.39], [2.84, 6.73, 13.7], [4.27, 5.49, 15.71], [2.92, 8.46, 6.86], [1.46, 9.3, 9.03], [2.93, 8.46, 11.39], [1.37, 9.28, 13.74], [1.99, 7.9, 16.23], [10.25, 0.85, 6.86], [8.79, 1.69, 9.03], [10.26, 0.85, 11.39], [8.85, 1.75, 13.63], [5.72, 10.13, 16.21], [8.78, 3.38, 6.86], [7.32, 4.23, 9.03], [8.79, 3.38, 11.39], [7.52, 4.32, 13.73], [9.16, 3.2, 16.04], [7.32, 5.92, 6.86], [5.86, 6.77, 9.03], [7.32, 5.92, 11.39], [5.8, 6.81, 13.67], [7.19, 6.22, 15.85], [5.85, 8.46, 6.86], [4.39, 9.3, 9.03], [5.86, 8.46, 11.39], [4.18, 9.24, 13.85], [4.7, 7.72, 16.36], [9.05, 3.55, 33.46], [6.49, 3.92, 33.43], [10.15, 1.65, 32.28], [7.48, 2.21, 32.23], [8.14, 5.12, 31.9], [8.31, 0.79, 30.54], [9.27, 3.18, 30.56], [5.74, 5.23, 29.31], [8.2, 5.03, 29.27], [7.15, 2.79, 29.26], [8.3, 0.79, 28.0], [9.26, 3.2, 27.94], [8.23, 4.97, 26.67], [10.18, 1.61, 26.46], [7.44, 2.31, 26.25], [6.41, 4.08, 24.98], [7.37, 6.49, 24.92], [8.51, 4.5, 23.65], [7.46, 2.25, 23.63], [9.93, 2.04, 23.6], [6.38, 4.11, 22.32], [7.35, 6.51, 22.31], [7.5, 2.16, 21.06], [8.23, 4.93, 20.83], [10.25, 1.51, 20.54], [9.17, 3.3, 19.42], [6.6, 3.69, 19.37], [7.65, 1.84, 18.03], [0.9, 9.59, 18.03], [8.17, 5.05, 18.0], [-3.84, 9.64, 33.46], [5.32, 10.01, 33.43], [-2.74, 7.74, 32.28], [6.31, 8.3, 32.23], [1.11, 1.06, 31.9], [7.13, 6.88, 30.54], [-3.62, 9.27, 30.56], [10.43, 1.17, 29.31], [1.17, 0.97, 29.27], [5.98, 8.88, 29.26], [7.13, 6.88, 28.0], [-3.63, 9.29, 27.94], [1.2, 0.91, 26.67], [-2.71, 7.7, 26.46], [6.27, 8.4, 26.25], [11.09, 0.02, 24.98], [0.34, 2.43, 24.92], [1.48, 0.44, 23.65], [6.29, 8.34, 23.63], [-2.96, 8.13, 23.6], [11.08, 0.05, 22.34], [0.33, 2.42, 22.32], [6.31, 8.26, 21.04], [1.28, 0.79, 20.88], [-2.7, 7.7, 20.58], [-3.72, 9.47, 19.2], [5.48, 9.75, 19.24], [6.71, 7.78, 18.11], [5.62, 5.55, 18.02], [0.78, 1.55, 18.35], [0.85, 5.58, 33.46], [-1.71, 5.95, 33.43], [1.94, 3.68, 32.28], [-0.72, 4.24, 32.23], [-0.06, 7.15, 31.9], [0.1, 2.82, 30.54], [1.06, 5.21, 30.56], [-2.46, 7.26, 29.31], [0.0, 7.06, 29.27], [-1.05, 4.82, 29.26], [0.1, 2.82, 28.0], [1.06, 5.23, 27.94], [0.02, 7.0, 26.67], [1.97, 3.64, 26.46], [-0.77, 4.34, 26.25], [-1.8, 6.11, 24.98], [-0.84, 8.52, 24.92], [0.3, 6.53, 23.65], [-0.74, 4.28, 23.63], [1.73, 4.07, 23.6], [-1.82, 6.15, 22.3], [-0.86, 8.54, 22.31], [-0.69, 4.17, 21.08], [0.08, 6.96, 20.85], [2.0, 3.51, 20.54], [1.01, 5.35, 19.38], [-1.58, 5.72, 19.48], [-0.62, 4.01, 18.0], [10.15, 1.58, 17.92], [-0.07, 7.16, 18.05], [5.54, 1.52, 33.46], [2.98, 1.89, 33.43], [0.77, 9.77, 32.28], [3.97, 0.18, 32.23], [4.63, 3.09, 31.9], [-1.07, 8.91, 30.54], [5.75, 1.15, 30.56], [2.23, 3.2, 29.31], [4.69, 3.0, 29.27], [3.64, 0.76, 29.26], [-1.07, 8.91, 28.0], [5.75, 1.17, 27.94], [4.71, 2.94, 26.67], [0.8, 9.73, 26.46], [3.92, 0.28, 26.25], [2.89, 2.05, 24.98], [3.85, 4.46, 24.92], [4.99, 2.47, 23.65], [3.95, 0.22, 23.63], [6.42, 0.01, 23.6], [2.87, 2.08, 22.34], [3.84, 4.46, 22.31], [4.0, 0.18, 21.04], [4.73, 2.86, 20.82], [0.85, 9.68, 20.59], [5.64, 1.27, 19.33], [3.13, 1.63, 19.21], [-1.57, 9.65, 18.17], [-2.57, 7.41, 18.06], [4.53, 3.27, 18.04], [4.36, 7.61, 33.46], [1.8, 7.98, 33.43], [5.46, 5.71, 32.28], [2.8, 6.27, 32.23], [3.45, 9.18, 31.9], [3.62, 4.85, 30.54], [4.58, 7.24, 30.56], [1.05, 9.29, 29.31], [3.52, 9.09, 29.27], [2.46, 6.85, 29.26], [3.61, 4.85, 28.0], [4.58, 7.26, 27.94], [3.54, 9.03, 26.67], [5.49, 5.67, 26.46], [2.75, 6.37, 26.25], [1.72, 8.14, 24.98], [8.54, 0.4, 24.92], [3.82, 8.56, 23.65], [2.78, 6.31, 23.63], [5.24, 6.1, 23.6], [1.71, 8.17, 22.33], [8.53, 0.4, 22.32], [2.82, 6.23, 21.06], [3.61, 8.97, 20.85], [5.49, 5.6, 20.59], [4.54, 7.4, 19.33], [1.97, 7.76, 19.36], [3.06, 5.89, 18.07], [2.03, 3.57, 17.96], [3.37, 9.44, 18.11]], "relaxed_positions_A": [[1.46, 0.85, 6.86], [0.0, 1.69, 9.03], [1.46, 0.85, 11.39], [-0.12, 1.59, 13.61], [2.56, 1.0, 16.34], [-0.01, 3.38, 6.86], [-1.46, 4.23, 9.03], [0.0, 3.38, 11.39], [-1.32, 4.24, 13.75], [0.3, 2.81, 15.85], [-1.47, 5.92, 6.86], [-2.93, 6.77, 9.03], [-1.46, 5.92, 11.39], [-2.89, 6.9, 13.69], [-1.64, 5.89, 15.98], [-2.94, 8.46, 6.86], [-4.39, 9.3, 9.03], [-2.93, 8.46, 11.39], [-4.6, 9.31, 13.69], [-3.3, 8.6, 15.93], [4.39, 0.85, 6.86], [2.93, 1.69, 9.03], [4.39, 0.85, 11.39], [2.8, 1.57, 13.63], [5.51, 1.07, 16.35], [2.92, 3.38, 6.86], [1.46, 4.23, 9.03], [2.93, 3.38, 11.39], [1.53, 4.24, 13.67], [3.35, 3.21, 15.63], [1.46, 5.92, 6.86], [0.0, 6.77, 9.03], [1.46, 5.92, 11.39], [0.02, 6.79, 13.75], [1.15, 5.41, 16.13], [-0.01, 8.46, 6.86], [-1.46, 9.3, 9.03], [0.0, 8.46, 11.39], [-1.61, 9.4, 13.63], [-0.49, 8.56, 15.82], [7.32, 0.85, 6.86], [5.86, 1.69, 9.03], [7.32, 0.85, 11.39], [5.86, 1.71, 13.67], [8.45, 0.43, 15.89], [5.85, 3.38, 6.86], [4.39, 4.23, 9.03], [5.86, 3.38, 11.39], [4.58, 4.19, 13.51], [6.39, 3.52, 16.01], [4.39, 5.92, 6.86], [2.93, 6.77, 9.03], [4.39, 5.92, 11.39], [2.85, 6.77, 13.71], [4.24, 5.48, 15.71], [2.92, 8.46, 6.86], [1.46, 9.3, 9.03], [2.93, 8.46, 11.39], [1.35, 9.34, 13.74], [2.02, 7.95, 16.26], [10.25, 0.85, 6.86], [8.79, 1.69, 9.03], [10.26, 0.85, 11.39], [8.75, 1.75, 13.59], [5.7, 10.15, 16.17], [8.78, 3.38, 6.86], [7.32, 4.23, 9.03], [8.79, 3.38, 11.39], [7.5, 4.36, 13.72], [9.17, 3.21, 16.03], [7.32, 5.92, 6.86], [5.86, 6.77, 9.03], [7.32, 5.92, 11.39], [5.78, 6.86, 13.7], [7.23, 6.2, 15.86], [5.85, 8.46, 6.86], [4.39, 9.3, 9.03], [5.86, 8.46, 11.39], [4.19, 9.31, 13.79], [4.73, 7.72, 16.34], [9.08, 3.55, 33.54], [6.52, 3.92, 33.5], [10.18, 1.65, 32.35], [7.51, 2.2, 32.3], [8.17, 5.12, 31.97], [8.34, 0.78, 30.62], [9.3, 3.18, 30.63], [5.77, 5.23, 29.38], [8.23, 5.02, 29.35], [7.18, 2.79, 29.34], [8.33, 0.79, 28.07], [9.29, 3.2, 28.01], [8.26, 4.96, 26.74], [10.21, 1.6, 26.53], [7.47, 2.3, 26.32], [6.43, 4.07, 25.05], [7.4, 6.48, 24.99], [8.54, 4.5, 23.72], [7.49, 2.25, 23.7], [9.96, 2.03, 23.68], [6.41, 4.1, 22.39], [7.37, 6.52, 22.36], [7.53, 2.17, 21.08], [8.26, 4.92, 20.88], [10.27, 1.51, 20.59], [9.2, 3.3, 19.46], [6.61, 3.71, 19.4], [7.67, 1.86, 18.06], [0.9, 9.6, 18.05], [8.19, 5.04, 18.02], [-3.81, 9.64, 33.54], [5.35, 10.01, 33.5], [-2.72, 7.74, 32.35], [6.34, 8.29, 32.3], [1.14, 1.06, 31.97], [7.16, 6.87, 30.62], [-3.6, 9.27, 30.63], [10.46, 1.17, 29.38], [1.2, 0.96, 29.35], [6.01, 8.88, 29.34], [7.16, 6.88, 28.07], [-3.6, 9.29, 28.01], [1.23, 0.9, 26.74], [-2.69, 7.69, 26.53], [6.3, 8.39, 26.32], [11.12, 0.01, 25.05], [0.36, 2.42, 24.99], [1.5, 0.44, 23.72], [6.32, 8.34, 23.7], [-2.93, 8.12, 23.68], [11.11, 0.05, 22.42], [0.35, 2.43, 22.37], [6.36, 8.28, 21.07], [1.3, 0.8, 20.92], [-2.67, 7.69, 20.63], [-3.69, 9.46, 19.28], [5.5, 9.78, 19.26], [6.73, 7.81, 18.11], [5.65, 5.56, 18.01], [0.82, 1.54, 18.33], [0.88, 5.58, 33.54], [-1.68, 5.95, 33.5], [1.97, 3.68, 32.35], [-0.69, 4.23, 32.3], [-0.03, 7.15, 31.97], [0.13, 2.81, 30.62], [1.09, 5.21, 30.63], [-2.43, 7.26, 29.38], [0.03, 7.05, 29.35], [-1.02, 4.82, 29.34], [0.13, 2.82, 28.07], [1.09, 5.23, 28.01], [0.05, 6.99, 26.74], [2.0, 3.63, 26.53], [-0.74, 4.33, 26.32], [-1.77, 6.1, 25.05], [-0.81, 8.51, 24.99], [0.33, 6.52, 23.72], [-0.71, 4.28, 23.7], [1.76, 4.06, 23.68], [-1.78, 6.14, 22.38], [-0.84, 8.55, 22.36], [-0.66, 4.17, 21.1], [0.11, 6.96, 20.9], [2.03, 3.52, 20.59], [1.04, 5.35, 19.41], [-1.56, 5.74, 19.52], [-0.6, 4.05, 18.01], [10.17, 1.6, 17.92], [-0.05, 7.16, 18.06], [5.56, 1.52, 33.54], [3.01, 1.89, 33.5], [0.8, 9.77, 32.35], [4.0, 0.17, 32.3], [4.66, 3.09, 31.97], [-1.04, 8.9, 30.62], [5.78, 1.15, 30.63], [2.25, 3.2, 29.38], [4.72, 2.99, 29.35], [3.66, 0.76, 29.34], [-1.05, 8.91, 28.07], [5.78, 1.17, 28.01], [4.74, 2.93, 26.74], [0.83, 9.72, 26.53], [3.95, 0.27, 26.32], [2.92, 2.04, 25.05], [3.88, 4.45, 24.99], [5.02, 2.47, 23.72], [3.98, 0.22, 23.7], [6.44, 0.0, 23.68], [2.9, 2.08, 22.42], [3.86, 4.47, 22.36], [4.01, 0.18, 21.08], [4.74, 2.86, 20.86], [0.88, 9.69, 20.64], [5.67, 1.28, 19.37], [3.14, 1.64, 19.21], [-1.57, 9.67, 18.17], [-2.56, 7.41, 18.05], [4.57, 3.25, 18.03], [4.39, 7.61, 33.54], [1.83, 7.98, 33.5], [5.49, 5.71, 32.35], [2.82, 6.26, 32.3], [3.48, 9.18, 31.97], [3.65, 4.84, 30.62], [4.61, 7.24, 30.63], [1.08, 9.29, 29.38], [3.55, 9.08, 29.35], [2.49, 6.85, 29.34], [3.64, 4.85, 28.07], [4.6, 7.26, 28.01], [3.57, 9.02, 26.74], [5.52, 5.66, 26.53], [2.78, 6.36, 26.32], [1.75, 8.13, 25.05], [8.57, 0.39, 24.99], [3.85, 8.56, 23.72], [2.8, 6.31, 23.7], [5.27, 6.09, 23.68], [1.74, 8.16, 22.4], [8.55, 0.41, 22.37], [2.85, 6.23, 21.09], [3.64, 8.96, 20.9], [5.52, 5.62, 20.63], [4.57, 7.42, 19.34], [1.98, 7.78, 19.39], [3.09, 5.91, 18.09], [2.05, 3.59, 17.95], [3.4, 9.44, 18.15]], "largest_force_eV_per_A": 0.066}, "notes_on_the_results": {"warnings": ["The joined cell has rearranged, moving an atom of Ti in Ti by 1.6 Å, and another search could end elsewhere."]}, "run_times": ["structure search with the learned potential PET-MAD and D3 (230 atoms): 446 s on 16 vCPUs (AMD EPYC).", "r²SCAN+rVV10 relaxation of a slab in our DFT code, 7 runs (80 to 230 atoms): 121 to 2,108 s each on 16 vCPUs (AMD EPYC).", "r²SCAN+rVV10 single point of a slab in our DFT code, 3 runs (230 atoms): 381 to 574 s each on 60 vCPUs (Intel Xeon).", "r²SCAN+rVV10 single point of a slab in our DFT code, 4 runs (80 to 150 atoms): 179 to 438 s each on 16 vCPUs (AMD EPYC)."]}